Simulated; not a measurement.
{"formula": "Nb12AlSn3", "space_group": "Pmmm", "property": "optical response and colour of a metal", "method": {"name": "r²SCAN", "program": "dft", "known_error": "In our tests on 21 metals, its reflectance near 633 nm missed the measured one by 4 percentage points in the median, but by 19 to 28 in copper, TiN and AuAl₂, and in an earlier test by 38 in VN."}, "notes": ["The spectrum is that of independent particles, without local fields or spin–orbit coupling. The free electrons' damping isn't calculated, but taken as 0.1 eV. The transitions between bands are smeared by 0.1 eV, and their lifetimes, which would smooth peaks and dips, are left out.", "A reflectance is a flat surface's at normal incidence, and the colour is that of its mirror reflection in daylight. They and ε are means over polarisations. The film is free-standing and has that mean ε, and the sunlight is AM1.5G. The sphere is far smaller than the wavelength, and a value for a range is a mean over photon energy.", "The lowest plasmon is taken as the first energy at which ε₁ rises through zero with an ε₂ under 2, or under 5 if that zero is sharp. The strongest peak of energy loss can lie far higher. Over 8 eV ε₁ often grazes zero, so the plasmon can be many eV wide, and another zero could have counted. Its energy hasn't been tested against measurement."], "structure": {"cell": {"a": 5.266, "b": 5.277, "c": 10.566}, "sites": [["Nb", "2i", 0.2625, 0, 0], ["Nb", "2j", 0.246, 0, 0.5], ["Nb", "2r", 0, 0.5, 0.1199], ["Nb", "2r", 0, 0.5, 0.3737], ["Nb", "4v", 0.5, 0.2562, 0.2431], ["Al", "1f", 0.5, 0.5, 0], ["Sn", "1h", 0.5, 0.5, 0.5], ["Sn", "2q", 0, 0, 0.2495]], "relaxed_in": "r²SCAN", "starting_structure": "a calculated one from the Alexandria database"}, "values": {"unscreened_plasma_energy_of_free_electrons_eV": 2.99, "least_unscreened_plasma_energy_over_polarisations_eV": 2.91, "polarisation_of_plasmon_and_onset": "none, as they are those of the mean ε", "lowest_plasmon_eV": 18.94, "interband_onset_eV": null, "reflectance_percent": {"450 nm": 55, "550 nm": 56, "633 nm": 57, "650 nm": 56}, "permittivity_at_633_nm": {"ε1": 2.2, "ε2": 26}, "interband_ε2": {"0.5 eV": 91, "0.75 eV": 53, "1 eV": 34, "1.25 eV": 38, "1.5 eV": 32, "2 eV": 26, "3 eV": 21, "5 eV": 9.9}, "colour_CIELAB": {"L*": 79, "a*": 2, "b*": 1, "C*": 2}, "sunlight_absorbed_by_an_opaque_piece_percent": 39, "daylight_through_a_10_nm_film_percent": 19, "width_of_hyperbolic_range_eV": 0.0, "absorption_of_a_small_sphere_in_water_um2_per_um3": {"400 to 700 nm": 11, "700 to 1350 nm": 4.4}, "mean_interband_ε2_from_800_to_2500_nm": 45}, "ground_state": {"method": "r²SCAN", "program": "dft", "energy_above_hull_meV_per_atom": 11, "magnetic_order": "none"}, "notes_on_the_results": {"notes": ["The free electrons' plasma energy is 2.99 eV (3.0 along a, 3.0 along b and 2.9 along c). The mean ε₁ first rises through zero at 1.08 eV, but with an ε₂ of 36 that is too damped to count as a plasmon. The lowest zero that is sharp, or has little loss, is the plasmon at 18.94 eV.", "The mean ε₂ of the transitions between bands is already over 1 at 0.3 eV, the lowest energy that is looked at, so no onset is given. A clear window, in which it stays under 1 just above the plasmon, is looked for only where the plasmon lies under 5 eV.", "The absorption of a small sphere of it in water has no strong, clear peak between 0.5 and 5 eV, but rises to 54 μm² per μm³ by 5 eV. The sphere's plasmon needs ε₁ near −3.5 and a small ε₂.", "From 2.77 eV to 2.91 eV, ε₁ is negative for one polarisation and positive for another, and that is the widest of several such stretches. But to count as hyperbolic it has to be larger in size than ε₂ in both, and no such range is 0.05 eV wide. Within that stretch it comes nearest at 2.84 eV, where ε is −0.68 + 22i along a, −0.15 + 23i along b and 0.76 + 22i along c."]}, "run_times": {"this_property": ["r²SCAN single point with independent-particle optics (16 atoms, 196 k-points, 98-point k-mesh for the optics, 249 bands, k·p interpolation between the k-points): 4.2 min on 4 vCPUs (AMD EPYC)."]}}